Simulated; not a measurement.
{"series": "Films of MoRh3 (space group P6_3/mmc) with diffuse faces", "what_changes": "the face and the current's direction", "about": "These values are gathered from the members' own records, and the series may have further members that aren't given here. A pair of members is compared in the methods that have both. The methods disagree on it if two put it in opposite orders, each by more than any stated margin, and it's otherwise too close to tell if one is within that margin. Signs are counted likewise. A percentage is null where the mean size is within the margin. Agreement between methods doesn't show that they're right.", "quantities": [{"quantity": "the resistivity at 10 nm and 295 K, in µΩ cm", "methods_and_checks": ["Plane-wave PAW DFT, on perfect crystals, each at its functional's own 0 K lattice. Each film or square line is a flawless single crystal at 295 K, with the bulk's bands, and with walls that are assumed to scatter every electron diffusely. Grain boundaries, liners, surface states and confinement are left out, so the narrowest widths only show that model's limit. It's solved in the relaxation-time approximation, in which each state takes the transport time of the nearest patch of the Fermi surface in the bulk's full Boltzmann solution for scattering by phonons. A mean is over 192 evenly spread orientations, as for long grains in series. This model passed its lab check on elemental metals' films. With diffuse faces the main method differed from 16 measured rises in resistivity of thin single-crystal films, of 6 elemental metals and nearly all from one laboratory, by 39% on average (12 too low), where our limit for passing is 50%, and gave about half of the one magnet's. It differed from 12 less certain values by a factor of 1.5 on average. An earlier study of this model missed a stricter limit on more films. Lines are unchecked. No compound has a firm check. The indices count a conventional cell whose a, b and c are 5.46, 5.46 and 4.34 Å."], "members": [{"member": "(0001), with the current along [11-20]", "r²SCAN": 23.9, "PBEsol": 21.2, "RPBE": 25.3, "r²SCAN with spin–orbit coupling": 24.7}, {"member": "(0001), with the current at right angles to [11-20]", "r²SCAN": 23.9, "PBEsol": 21.2, "RPBE": 25.3, "r²SCAN with spin–orbit coupling": 24.7}, {"member": "(10-10), with the current along [0001]", "r²SCAN": 22.5, "PBEsol": 20.1, "RPBE": 24.3, "r²SCAN with spin–orbit coupling": 23.2}, {"member": "(10-10), with the current at right angles to [0001]", "r²SCAN": 25.6, "PBEsol": 23.0, "RPBE": 27.1, "r²SCAN with spin–orbit coupling": 26.5}, {"member": "(11-20), with the current along [0001]", "r²SCAN": 22.5, "PBEsol": 20.1, "RPBE": 24.4, "r²SCAN with spin–orbit coupling": 23.3}, {"member": "(11-20), with the current at right angles to [0001]", "r²SCAN": 25.6, "PBEsol": 22.9, "RPBE": 27.0, "r²SCAN with spin–orbit coupling": 26.4}, {"member": "(10-11), with the current along [-12-10]", "r²SCAN": 25.0, "PBEsol": 22.4, "RPBE": 26.4, "r²SCAN with spin–orbit coupling": 25.9}, {"member": "(10-11), with the current at right angles to [-12-10]", "r²SCAN": 26.0, "PBEsol": 23.5, "RPBE": 27.6, "r²SCAN with spin–orbit coupling": 26.8}], "agreement": {"margin": 0.2, "all methods": {"on_each_member's_sign": {"agree": 8, "disagree": 0}, "on_each_pair's_order": {"agree": 25, "disagree": 0, "too_close_to_tell": 3}}, "PBEsol against r²SCAN": {"on_each_member's_sign": {"agree": 8, "disagree": 0}, "on_each_pair's_order": {"agree": 25, "disagree": 0, "too_close_to_tell": 3}, "mean_difference": -2.58, "mean_absolute_difference_as_percent_of_the_mean_size": 10.6, "mean_absolute_difference_in_changes_between_members_as_percent_of_their_mean_size": 9.1}, "RPBE against r²SCAN": {"on_each_member's_sign": {"agree": 8, "disagree": 0}, "on_each_pair's_order": {"agree": 25, "disagree": 0, "too_close_to_tell": 3}, "mean_difference": 1.55, "mean_absolute_difference_as_percent_of_the_mean_size": 6.4, "mean_absolute_difference_in_changes_between_members_as_percent_of_their_mean_size": 13.4}, "r²SCAN with spin–orbit coupling against r²SCAN": {"on_each_member's_sign": {"agree": 8, "disagree": 0}, "on_each_pair's_order": {"agree": 25, "disagree": 0, "too_close_to_tell": 3}, "mean_difference": 0.812, "mean_absolute_difference_as_percent_of_the_mean_size": 3.3, "mean_absolute_difference_in_changes_between_members_as_percent_of_their_mean_size": 4.1}}}]}